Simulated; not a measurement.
{"formula": "Tl2MnI2Br4", "space_group": "C2/m", "property": "Bader charges", "method": {"name": "r²SCAN+U+rVV10 (U = 1.7 eV on Mn), with Bader's analysis of the density", "program": "our DFT code", "known_error": "In our tests on over 100 crystals, our DFT code's and VASP's mean charges of an element differed by 0.01 e in the median, and by about 0.3 e at most, in perchlorates, where our DFT code's match a calculation with all the electrons."}, "notes": ["A Bader charge is not an oxidation state: in a salt it's usually smaller, and in an alloy it also counts how the atoms share the space.", "Our own script averages the atoms' charges, and gives any maximum of the density on a bond between two like atoms of a non-metal or metalloid to those atoms.", "Electrons between the atoms, as in an electride, count as an atom's unless the density has a maximum there.", "The values leave out spin–orbit coupling.", "The remaining notes are on the crystal's structure and ground state.", "A non-collinear magnetic order, of which none was calculated, may be lower.", "r²SCAN+U+rVV10 can choose the wrong magnetic order, or give one to a crystal that really has none."], "caution": "The crystal's structure or ground state is in some doubt; see the notes after the results.", "structure": {"cell": {"a": 11.62, "b": 7.308, "c": 8.815, "beta": 129.81}, "sites": [["Tl", "4i", 0.2543, 0, 0.7299], ["Mn", "2a", 0, 0, 0], ["I", "4i", 0.3163, 0, 0.3642], ["Br", "8j", 0.0431, 0.2378, 0.8451]], "relaxed_in": "r²SCAN+U+rVV10 (U = 1.7 eV on Mn)", "starting_structure": "a calculated one from the Alexandria database"}, "values": {"mean_charges_e": {"Tl": 0.71, "Mn": 1.33, "I": -0.3, "Br": -0.54}, "mean_basin_volumes_Å3": {"Tl": 32.8, "Mn": 11.0, "I": 40.5, "Br": 32.5}}, "ground_state": {"method": "r²SCAN+U+rVV10", "program": "our DFT code", "energy_above_hull_meV_per_atom": 128, "magnetic_order": "ferromagnetic", "kind_of_order_is_decided_in_this_method": false}, "notes_on_the_results": {"notes": ["The remaining notes are on the crystal's structure and ground state.", "The crystal's relaxation moved far from the starting structure.", "The crystal's relaxation began in space group I4/mmm with 9 atoms in the primitive cell, and didn't keep that symmetry.", "The magnetic order is undecided, since the lowest states are too close to rank with confidence.", "The gap depends on the order: in r²SCAN+U+rVV10 and on the same k-points, another state, with opposed spins and no net moment, has a gap of 0.26 eV.", "The crystal comes out as a metal with its U, which suits insulators: a U favours moments, and an order of charges or orbitals that would open a gap can be missed.", "Spin–orbit coupling takes the ground state's density of states at the Fermi level from 0.03 to 0.05 per eV per atom."]}, "run_times": {"this_property": ["Our DFT code, r²SCAN+U+rVV10 single point with Bader charges (9 atoms, 360 k-points, spin-polarised): 77 s on 16 vCPUs (Intel Xeon)."]}}